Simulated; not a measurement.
{"formula": "V4WFe5", "space_group": "P4/mmm", "property": "relaxed structure and formation energy", "method": {"name": "r²SCAN", "program": "dft", "known_error": "On magnetic metals in our tests, it missed measured formation enthalpies by 0.08 eV per atom and volumes by 2% on average. Its competing phases and elements may have used any of our builds. Put on one zero, their energies agreed within 0.13 meV per atom in nine of ten, but about one magnetic run in fifty ended in another state."}, "notes": ["A learned potential took the relaxation's first steps, and DFT finished it. No distortion of lower symmetry was looked for, except any that an order of spins or orbitals brings, so the crystal may be unstable against one.", "The values with spin–orbit coupling rest on a further run, with no atom moved and the spins started along c. All the others leave it out.", "The hull is built from a list of measured and predicted phases of these elements, in the same method. Most of those were relaxed by a learned potential and then loosely by DFT, which in a few left the potential's cell as it was.", "In our tests the cohesive energies of 22 transition metals missed by 0.4 eV per atom on average, and a compound carries its elements' errors in proportion.", "The states at the Fermi level are averaged over about 0.1 eV.", "A label such as V1 counts that element's sites, in the structure's order.", "The formation energy is relative to bcc V, bcc W and ferromagnetic bcc Fe.", "Our list of phases has no other structure of this formula, so none was compared.", "r²SCAN puts the magnetic metals Cr, Fe and Co too low in energy beside many of their compounds, so one that has been made can seem unstable, most of all where that element is among its competing phases. In our tests, the formation energies of CoSb, Co₂P, Zr₂Co, HfCo₂, FeGe, FeSi and Cr₃Si lay about 0.1 to 0.2 eV per atom above measured ones, but those of Pt's alloys with Cr or Fe (CrPt₃, FePt, FePt₃ and Fe₃Pt) lay about as far below.", "r²SCAN can give a metal moments that are too large, or that the real one lacks, and can choose the wrong order."], "values": {"formation_energy_eV_per_atom": 0.005, "energy_above_hull_meV_per_atom": 120, "cohesive_energy_eV_per_atom": 4.99, "band_gap_eV": 0.0, "states_at_fermi_level_per_eV_per_atom": 0.74, "unenhanced_sommerfeld_coefficient_mJ_per_K2_per_mol_of_atoms": 1.75, "density_g_per_cm3": 8.61, "volume_Å3_per_atom": 12.86, "magnetic_order": "ferrimagnetic", "kind_of_order_is_decided_in_this_method": true, "net_moment_μB_per_formula_unit": 5.51, "formation_energy_with_spin_orbit_eV_per_atom": 0.006, "band_gap_with_spin_orbit_eV": 0.0, "states_at_fermi_level_with_spin_orbit_per_eV_per_atom": 0.77, "dimensions_of_bonding": 3, "is_polar": false, "nearest_neighbours_Å": {"V–Fe": 2.51, "W–Fe": 2.62}, "neighbours": {"V1": "8 Fe (4 at 2.51 and 4 at 2.55 Å), 5 V (1 at 2.93 and 4 at 2.95 Å) and 1 W at 3.00 Å", "V2": "8 Fe at 2.55 Å and 6 V (2 at 2.93 and 4 at 2.95 Å)", "W": "8 Fe at 2.62 Å, 4 W at 2.95 Å and 2 V at 3.00 Å", "Fe1": "8 V at 2.55 Å and 6 Fe (2 at 2.93 and 4 at 2.95 Å)", "Fe2": "4 V at 2.51 Å, 4 W at 2.62 Å and 5 Fe (1 at 2.87 and 4 at 2.95 Å)", "Fe3": "8 V at 2.55 Å and 6 Fe (1 at 2.87, 1 at 2.93 and 4 at 2.95 Å)"}, "lowest_mixture_of_other_formulas": [{"formula": "VFe2", "space_group": "I4/mmm", "share_of_atoms": 0.69, "formation_energy_eV_per_atom": -0.127, "structure_is_by_analogy": true}, {"formula": "V3Fe", "space_group": "P4/mmm", "share_of_atoms": 0.16, "formation_energy_eV_per_atom": -0.085, "structure_is_by_analogy": true}, {"formula": "VW2", "space_group": "I4/mmm", "share_of_atoms": 0.15, "formation_energy_eV_per_atom": -0.096, "structure_is_from": "OQMD"}], "energy_above_that_mixture_meV_per_atom": 120}, "structure": {"cell": {"a": 2.948, "c": 14.799}, "sites": [["V", "2g", 0, 0, 0.2027], ["V", "2g", 0, 0, 0.4009], ["W", "1a", 0, 0, 0], ["Fe", "1d", 0.5, 0.5, 0.5], ["Fe", "2h", 0.5, 0.5, 0.1077], ["Fe", "2h", 0.5, 0.5, 0.3017]], "relaxed_in": "r²SCAN", "before_relaxation": {"source": "a calculated one from the Alexandria database", "space_group": "P4/mmm", "cell": {"a": 2.801, "c": 15.401}, "sites": [["V", "2g", 0, 0, 0.2079], ["V", "2g", 0, 0, 0.4026], ["W", "1a", 0, 0, 0], ["Fe", "1d", 0.5, 0.5, 0.5], ["Fe", "2h", 0.5, 0.5, 0.119], ["Fe", "2h", 0.5, 0.5, 0.3032]]}}, "run_times": {"relaxation_and_ground_state": ["The learned potential PET-OMat, first guess at the structure, which DFT may not use (10 atoms): 14 s on 4 vCPUs (Intel Xeon).", "r²SCAN single point (10 atoms, 72 k-points, spin-polarised): 20 s on 4 vCPUs (Intel Xeon).", "r²SCAN relaxation, 2 runs (spin-polarised, 7 steps): 37 s (10 atoms, 507 k-points) and 48 s (20 atoms, 243 k-points) on 16 vCPUs.", "r²SCAN single point, 76 runs (10 atoms): from 15 s (507 k-points, light settings) to 98 s (507 k-points, spin-polarised, light settings) on 4 vCPUs (Intel Xeon), summing to 62 min.", "r²SCAN single point, 8 runs (20 atoms, spin-polarised): from 10 s (196 k-points, light settings) to 2.3 min (400 k-points) on 16 vCPUs, summing to 4.6 min.", "r²SCAN single point with band energies (10 atoms, 676 k-points, bands at 175 k-points, spin-polarised): 12 s on 16 vCPUs (AMD EPYC).", "r²SCAN single point with density of states (10 atoms, 162 k-points, 1,296-point k-mesh for the density of states, spin-polarised): 14 s on 16 vCPUs (Intel Xeon).", "r²SCAN+SOC single point with density of states (10 atoms, 162 k-points, 1,296-point k-mesh for the density of states): 20 s on 16 vCPUs (AMD EPYC).", "Together these used 6.0 vCPU-hours."]}}